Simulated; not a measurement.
{"formula": "Pd2AgZn5", "space_group": "I4/mmm", "property": "plasma frequency and Fermi velocity", "method": {"name": "r²SCAN", "program": "The DFT code and BoltzTraP2 26.3.1", "known_error": "In our tests on 28 metals, its plasma frequencies missed the measured ones by 13% in the median and were mostly too high, most of all in the magnets Fe and FeSn, at 1.7 and 2.6 times the measured."}, "notes": ["BoltzTraP2 interpolated the bands from 1183 irreducible k-points. The sums over the Fermi surface are at 300 K, without spin–orbit coupling. The plasma frequency is Drude's, unscreened. All electrons are taken to have one mean free path λ, which isn't calculated. Correlations that make electrons heavier are left out."], "values": {"plasma_frequency_eV": 8.08, "rms_fermi_velocity_1e5_m_per_s": 11.3, "resistivity_times_mean_free_path_1e-16_ohm_m2": 8.72, "lowest_plasma_frequency_eV": 7.98, "highest_plasma_frequency_eV": 8.13, "resistivity_times_mean_free_path_along_best_axis_1e-16_ohm_m2": 8.49, "resistivity_times_mean_free_path_along_worst_axis_1e-16_ohm_m2": 9.23}, "structure": {"cell": {"a": 4.43, "c": 11.751}, "sites": [["Pd", "4e", 0, 0, 0.2549], ["Ag", "2a", 0, 0, 0], ["Zn", "2b", 0, 0, 0.5], ["Zn", "8g", 0, 0.5, 0.1298]], "relaxed_in": "r²SCAN", "starting_structure": "a calculated one from the Alexandria database"}, "ground_state": {"method": "r²SCAN", "program": "dft", "energy_above_hull_meV_per_atom": 60, "magnetic_order": "none"}, "notes_on_the_results": {"notes": ["The plasma frequency is 8.13 eV in the ab plane and 7.98 along c, with a root mean square of 8.08. On their own k-mesh, these sums have 0.28 states per eV and atom at the Fermi level.", "The resistivity times λ is 8.49 × 10⁻¹⁶ Ω m² in the ab plane and 9.23 along c, with a harmonic mean of 8.72."]}, "run_times": {"this_property": ["r²SCAN single point with band energies, 2 runs (8 atoms, 400 k-points): 15 s (bands at 87 k-points) and 21 s (bands at 180 k-points) on 4 vCPUs (AMD EPYC).", "r²SCAN single point with band energies, 5 runs (8 atoms, 400 k-points): from 11 s to 16 s (both of those: bands at 320 k-points) on 16 vCPUs (AMD EPYC), summing to 63 s.", "BoltzTraP2, band interpolation and Boltzmann transport, 4 runs (8 atoms, 5 bands): from 9 s (180 irreducible k-points) to 16 s (1,183 irreducible k-points) on 4 vCPUs, summing to 50 s.", "Together these used 23 vCPU-minutes."]}}